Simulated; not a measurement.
{"formula": "ZnCoF5", "space_group": "C2/c", "property": "effective masses", "method": {"name": "r²SCAN+U without spin–orbit coupling or phonons, as the bare bands' conductivity masses, averaged over each edge's carriers at 300 K", "program": "The DFT code and BoltzTraP2 26.3.1"}, "notes": ["A carrier's mass is the harmonic mean over directions.", "The distance to the next band is the least at one k-point, among the states within 0.1 eV of the edge.", "The moments are held in their order, which a real crystal may have lost at 300 K. Another order, even of nearly the same energy, can halve or double a heavy mass.", "Values are capped at 50 mₑ. A heavier mass is only rough, and the interpolation's noise can make it far too light.", "These masses can depend strongly on the U, and with the same U two codes differed by a quarter in one of our tests. Real carriers in such a crystal may hop as small polarons, which are left out.", "The remaining notes are on the crystal's structure and ground state.", "In our tests on five chlorides and bromides, the gap in r²SCAN with a U was up to 1.5 eV too narrow. We have tested no fluoride, whose gap may be several eV too narrow.", "r²SCAN+U can choose the wrong magnetic order, or give one to a crystal that really has none."], "caution": "Some of these results are doubtful; see the notes after them.", "values": {"electron_mass_mₑ": "over 50", "electron_masses_by_direction_mₑ": {"at 2° from [101]": "over 50", "along b": "over 50", "at 7° from [10−1]": "over 50"}, "electron_density_of_states_mass_mₑ": 30, "effective_density_of_conduction_states_at_300_K_per_cm3": 4e+21, "distance_to_the_next_conduction_band_of_its_spin_eV": 0.0, "hole_mass_mₑ": 3.9, "hole_masses_by_direction_mₑ": {"at 3° from the normal to the bc plane": 2.2, "along b": 3.5, "at 3° from c": 30}, "hole_density_of_states_mass_mₑ": 11, "effective_density_of_valence_states_at_300_K_per_cm3": 9.3e+20, "distance_to_the_next_valence_band_of_its_spin_eV": 0.0}, "structure": {"cell": {"a": 8.427, "b": 6.114, "c": 7.343, "beta": 116.22}, "sites": [["Zn", "4e", 0, 0.4689, 0.25], ["Co", "4a", 0, 0, 0], ["F", "4e", 0, 0.1224, 0.25], ["F", "8f", 0.0297, 0.3057, 0.9587], ["F", "8f", 0.2399, 0.0445, 0.6351]], "relaxed_in": "r²SCAN+U (U = 2.3 eV on Co)", "starting_structure": "a calculated one from the Materials Project"}, "ground_state": {"method": "r²SCAN+U", "program": "dft", "energy_above_hull_meV_per_atom": 33, "magnetic_order": "antiferromagnetic"}, "notes_on_the_results": {"notes": ["Electrons: 64 mₑ at 2° from [101], 110 along b and 750 at 7° from [10−1], with a harmonic mean of 120. Their density-of-states mass, with all bands and valleys, is 29.5 mₑ. At the edge's own wavevector, the next band of its spin lies 0.06 eV higher. Among the states within 0.1 eV of the edge, that vertical distance falls to zero.", "The gap of these bands, 2.17 eV, is well under HSE06's, 3.90, but HSE06 can overstate the gaps of such compounds, so either may be the nearer.", "The magnetic cell is twice as large as the crystal's primitive cell. That folds the bands, so the next band can be the same one, brought from another wavevector."], "on_the_method": {"known_error": "We have no test on magnets or on bands as narrow as its electrons' and holes', whose masses depend strongly on the functional and the U, and whose real carriers often hop as small polarons."}}, "run_times": {"this_property": ["r²SCAN+U single point with band energies, 10 runs (28 atoms, 120 k-points, spin-polarised): from 23 s (bands at 1 k-point) to 82 s (bands at 262 k-points) on 16 vCPUs (AMD EPYC), summing to 8.5 min.", "BoltzTraP2, band interpolation and Boltzmann transport (28 atoms, 16 bands, 666 irreducible k-points): 31 s on 4 vCPUs (AMD EPYC).", "Together these used 2.3 vCPU-hours."]}}